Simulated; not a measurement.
{"formula": "CaSeO4", "space_group": "Cmce", "property": "spin–orbit splittings at the band edges", "method": {"name": "r²SCAN with spin–orbit coupling", "program": "dft", "known_error": "In our tests on 11 semiconductors with no atom heavier than tellurium, r²SCAN's split-off energies were typically 5% under the measured ones (in Carrier and Wei, arXiv:cond-mat/0403409), while its gaps are usually too narrow, and its spin splittings have had only one test against measurement (Sakano et al., arXiv:1205.3005)."}, "notes": ["The bands, and so the gap, were made self-consistent with spin–orbit coupling, with no atom moved.", "The crystal has an inversion, which with time reversal keeps every level twofold, so no band's spins are split.", "Coordinates of k are in the reciprocal axes of the conventional cell.", "The remaining notes are on the crystal's structure and ground state.", "The gap in r²SCAN is typically 20 to 30% too narrow, by our tests."], "structure": {"cell": {"a": 7.204, "b": 14.416, "c": 6.376}, "sites": [["Ca", "8f", 0, 0.1247, 0.1203], ["Se", "8f", 0, 0.1233, 0.6165], ["O", "8f", 0, 0.0389, 0.7898], ["O", "8f", 0, 0.2184, 0.7589], ["O", "16g", 0.1786, 0.1192, 0.4563]], "relaxed_in": "r²SCAN", "starting_structure": "a calculated one from the Materials Project"}, "values": {"r²SCAN_gap_without_the_coupling_eV": 4.56, "r²SCAN_gap_with_the_coupling_eV": 4.56, "valence_top_at": "zone-boundary point k = (0, 1, 0)", "conduction_bottom_at": "Γ", "valence_spin_splitting_meV": 0, "valence_spin_splitting_coefficient_α_eV_Å": 0, "conduction_spin_splitting_meV": 0, "conduction_spin_splitting_coefficient_α_eV_Å": 0}, "ground_state": {"method": "r²SCAN", "program": "dft", "energy_above_hull_meV_per_atom": 0, "magnetic_order": "none"}, "notes_on_the_results": {"notes": ["Without the coupling, neither edge is a threefold level that lies clear of the other bands, so no split-off energy is given."]}, "run_times": {"this_property": ["r²SCAN+SOC single point with band energies (24 atoms, 36 k-points, with a search for the band edges): 4.2 min on 16 vCPUs (AMD EPYC)."]}}